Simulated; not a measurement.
{"property": "migration barrier of a dopant or an impurity", "host": "WS2", "host_structure": "bulk 2H", "guest": "Fe", "defect": "interstitial Fe", "charge": 0, "unpaired_electrons": 2, "choice_of_charge": "A rough first look in r²SCAN tried the charges +3, +2, +1 and 0, and set aside +3, for which it had no lowest form that held its carriers. This one was taken as the lowest of the rest over part of the gap. It needn't be the stable one at a given Fermi level.", "definition": "The highest point of the lowest path that was found on which the guest can travel without end in at least one direction, counted from the defect's lowest form (a form is a relaxed local minimum), at a fixed charge and spin. As for diffusion in equilibrium, the path needn't pass through that form, though a guest that starts there has to get out of it first. The guest may take a host atom's site while that atom stays beside it (within 3.3 Å for the lowest form, unless the path has a lower one, and about 4.7 Å on the way, or 0.3 Å more in the larger cell). It leaves out the energy to form the defect, and any trapping at others.", "method": "Plane-wave PAW DFT in our DFT code, on the host's measured lattice (Schutte et al., 1987, doi:10.1016/0022-4596(87)90057-0), with the supercell fixed and all atoms free, but for one far atom in each layer, whose two coordinates along the layer were fixed to keep the layers in register. Forms were relaxed from many starts and joined by climbing-image elastic bands, in r²SCAN at 420 eV, in 72 sites with one mean-value k-point. The search then went on from its low forms and hops in 192 sites with one mean-value k-point. In all it took 165 relaxations and 118 bands in r²SCAN. r²SCAN's barrier is from single points on the deciding structures, at 520 eV with 2×2×2 k-points. HSE06's adds to each of those the change from r²SCAN to HSE06 in the 72-site cell, where both relaxed the forms and the bands. HSE06 had no search of its own. The number of unpaired electrons was held, and a path on which it changes could be lower. There is no zero-point, thermal, spin–orbit or added dispersion term.", "known_errors": "Against measured barriers of interstitials, r²SCAN missed 13 in covalent semiconductors, mostly silicon, by 0.11 eV on average (at worst 0.75 too low); 5 of H, Li and He in TiO₂, SnO₂ and In₂O₃ by 0.42 eV on average (at worst 1.15 too low); and 10 loosely measured ones, most in nitrides, by 0.43 eV on average (at worst 1.15 too low). HSE06 did about as well. None was of a halogen or in HfO₂, ZrO₂ or Al₂O₃, and a measured barrier can include trapping or be along a harder direction. The search can miss a lower form or path. A second one, with other random starts and twice the effort, moved 3 of 97 barriers by over 0.1 eV. VASP, on the same structures, came within 0.02 eV of 18 r²SCAN barriers of closed-shell defects in hosts with a gap, on average, and 0.11 at worst.", "migration_barrier_eV": {"r2SCAN": 0.71, "HSE06": 0.53}, "r2SCAN_barrier_is_for_travel": "within the (0 0 1) plane", "directions": {"about": "These are r²SCAN's as relaxed, and those by extent count from form A. Directions and planes are in the conventional cell, and stand for their equivalents, which together may span more dimensions than one path does. All but the lowest had a lighter search, and so are upper bounds.", "r2SCAN_barriers_by_extent_of_travel_eV": {"within the (0 0 1) plane": 0.72}}, "path": {"about": "Structures and energies here are r²SCAN's as relaxed, before the final single points, and energies count from form A. A letter stands for all of a form's copies by symmetry, and a hop may be taken either way. Up to five of the lowest forms are listed, with those on the path. Other atoms than those named may lie well off their sites.", "forms": {"A": {"r2SCAN_energy_eV": 0.0, "is": "Fe between the sites. Nearest to the guest are 4 S at 2.09 to 2.18 Å."}, "B": {"r2SCAN_energy_eV": 0.64, "is": "Fe between the sites. Nearest to the guest are 6 S at 2.39 to 2.40 Å."}, "C": {"r2SCAN_energy_eV": 0.8, "is": "Fe between the sites. Nearest to the guest are 3 S at 2.14 to 2.15 Å."}, "D": {"r2SCAN_energy_eV": 4.25, "is": "Fe 0.7 Å from a site of S, with a displaced S atom 1.9 Å from it. Nearest to the guest are 1 S at 1.89 Å and 3 W at 2.32 Å."}}, "hops": [{"hop": 1, "between": ["A", "A"], "largest_moves": "Fe by 1.9 Å", "r2SCAN_energies_along_it_eV": [0.0, 0.2, 0.65, 0.72, 0.66, 0.24, 0.0], "is_the_highest": true, "its_moments_or_occupations_change_on_the_way": true}], "a_sequence_of_hops_that_repeats": [1], "at_the_highest_saddle": "Nearest to the guest are 2 S at 2.14 to 2.15 Å and 2 S at 2.37 to 2.45 Å."}, "other_spins_with_energies_over_this_lowest_form": [{"unpaired_electrons": 0, "is_a_closed_shell": true, "lowest_form_eV": {"r2SCAN_in_the_smaller_cell": 0.69}, "top_of_its_path_eV": {"r2SCAN_in_the_smaller_cell": 2.05}}], "r2SCAN_as_relaxed_by_sites_in_the_supercell_eV": {"72": 0.72, "192": 0.72, "72, for the larger cell's form and saddle": 0.72}, "structures": {"about": "The cells are the host's measured ones. The atoms are those within 4.5 Å of the guest, in Å from it, as r²SCAN relaxed them. The saddle needn't lie beside the lowest form.", "space_group": "P6_3/mmc (194)", "conventional_cell_ang": [[3.153, 0.0, 0.0], [-1.577, 2.731, 0.0], [0.0, 0.0, 12.323]], "supercell_ang": [[12.612, 0.0, 0.0], [-6.306, 10.922, 0.0], [0.0, 0.0, 24.646]], "lowest_form": ["Fe 0.00 0.00 0.00", "S -0.07 0.08 2.09", "S 1.62 -0.88 -1.09", "S -1.66 -0.85 -1.10", "S -0.05 1.89 -1.10", "W -0.05 0.06 -2.71", "S 1.52 -2.65 2.02", "S 3.08 0.06 2.02", "S -1.63 -2.65 2.02", "S -0.04 -3.57 -1.09", "S 1.51 2.79 2.02", "S -3.20 0.06 2.02", "S 3.11 1.88 -1.10", "S -1.62 2.79 2.02", "S -3.20 1.88 -1.10", "W 1.53 -0.85 3.61", "W -1.65 -0.85 3.62", "W 1.54 -2.68 -2.67", "W -0.06 1.91 3.61", "W -1.62 -2.67 -2.66", "W 3.13 0.07 -2.68", "W 1.54 2.79 -2.66", "W -3.21 0.07 -2.68", "W -1.63 2.79 -2.67"], "highest_saddle": ["Fe 0.00 0.00 0.00", "S -0.27 -1.45 1.55", "S 1.31 -0.53 -1.62", "S 1.28 1.30 1.50", "S -1.81 -0.50 -1.58", "S -1.82 1.28 1.52", "S -0.26 2.18 -1.59", "W 1.32 -0.54 3.10", "W -0.26 -1.45 -3.18", "S 2.88 -1.44 1.51", "S -0.26 -3.25 -1.58", "W -1.85 -0.54 3.11", "W 1.33 1.30 -3.18", "W -0.27 2.21 3.10", "W -1.84 1.30 -3.17", "S 2.89 2.19 -1.58", "S -3.41 -1.44 1.51", "S -0.27 4.02 1.51", "S -3.40 2.20 -1.58"]}, "warnings_in_any_run_including_those_set_aside": {"cutoff_below_recommended": "The cutoff of 420 eV is below the recommended 500 eV.", "changed_spin": "The magnetic moment of an atom or the cell changed by 0.2 Bohr magnetons between two SCF runs.", "changed_orbitals": "An atom's p, d or f electrons moved to other orbitals or atoms between two SCF runs.", "neb_electronic_states": "The barrier may be based on energies from two different electronic states.", "band_order_not_read": "Two electronic states cross at the path's highest point.", "neb_end_point": "The last end point has a residual force of 0.0659 eV/Å, so the barrier from this end point is underestimated.", "barrier_in_doubt": "The path is highest at an end point, so it has no barrier, to the accuracy of force_tolerance.", "lost_moment": "At image 3: An atom or the cell lost its initial magnetic moment.", "gap_may_close": "The band gap may be spurious or overestimated because this calculation uses exact exchange with too few k-points."}, "run_times": ["a first look at one charge, with several r²SCAN relaxations side by side, in our DFT code (73 atoms): 750 s on 16 vCPUs (AMD EPYC).", "a stretch of the search, which is many r²SCAN relaxations and elastic bands, in our DFT code, 7 runs (73 atoms): 2,471 to 7,202 s each on 16 vCPUs (AMD EPYC, Intel Xeon).", "r²SCAN single point, in our DFT code, 6 runs (73 atoms): 15 to 33 s each on 16 vCPUs (AMD EPYC, Intel Xeon).", "a stretch of the search, which is many r²SCAN relaxations and elastic bands, in our DFT code, 2 runs (193 atoms): 6,992 to 15,592 s each on 32 vCPUs (AMD EPYC).", "r²SCAN single point, at the higher cutoff and on the finer mesh, in our DFT code, 4 runs (193 atoms): 781 to 930 s each on 16 vCPUs (AMD EPYC).", "relaxations in r²SCAN and then in HSE06, in our DFT code (73 atoms): 604 s on 16 vCPUs (AMD EPYC).", "elastic bands in r²SCAN and then in HSE06, with their ends' relaxations, in our DFT code, 3 runs (73 atoms): 1,646 to 2,963 s each on 16 vCPUs (AMD EPYC).", "elastic bands in r²SCAN and then in HSE06, with their ends' relaxations, in our DFT code, 2 runs (73 atoms): 2,084 to 2,702 s each on 32 vCPUs (AMD EPYC).", "HSE06 single point, in our DFT code (73 atoms): 200 s on 16 vCPUs (AMD EPYC)."]}